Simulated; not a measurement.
{"formula": "Bi2O2(SeO3)", "space_group": "Aem2", "property": "a calculation that gave no result", "of": {"calculation": "a search for hops in a learned potential", "settings": {"ion": "Bi", "by": "interstitial"}}, "method": {"name": "a search for hops in a learned potential, for the crystal as relaxed in r²SCAN+rVV10", "program": "UPET 0.3.1, and the DFT code"}, "notes": ["The remaining notes are on the crystal's structure and ground state.", "Without spin–orbit coupling, a wide gap in r²SCAN+rVV10 of an oxide of Bi is typically within about 10% of the measured edge of absorption.", "With spin–orbit coupling a gap in r²SCAN+rVV10 is usually too narrow, so it needn't be nearer the real one than the gap without."], "caution": "Some of these results are doubtful; see the notes after them.", "structure": {"cell": {"a": 11.324, "b": 16.244, "c": 5.475}, "sites": [["Bi", "4c", 0.1193, 0.25, 0], ["Bi", "4c", 0.379, 0.25, 0.4682], ["Bi", "8d", 0.1113, 0.0851, 0.4653], ["Se", "8d", 0.3599, 0.0852, 0.9533], ["O", "4a", 0, 0, 0.2499], ["O", "4c", 0.2045, 0.25, 0.3635], ["O", "8d", 0.0109, 0.1625, 0.1958], ["O", "8d", 0.2301, 0.0548, 0.0796], ["O", "8d", 0.3029, 0.1565, 0.7525], ["O", "8d", 0.4221, 0.1452, 0.1732]], "relaxed_in": "r²SCAN+rVV10", "starting_structure": "a measured one from the Crystallography Open Database"}, "ground_state": {"method": "r²SCAN+rVV10", "program": "dft", "energy_above_hull_meV_per_atom": 0, "magnetic_order": "none"}, "notes_on_the_results": {"notes": ["No barrier is given for interstitial Bi, since the search in the learned potential failed to reach the saddle of a hop that may decide the barrier, and a second search, in PET-OMat, gave no sound path either. So DFT had no sound path to calculate. The search ran in the learned potential PET-MAD, in a supercell of 96 atoms that repeats every 11.3 Å, with the crystal's lattice held. The interstitial and its saddles were then relaxed again in a cell of 192 atoms (16.2 Å), whose energies are given. The potential has no notion of charge. The interstitial can rest in several forms. Form A is a pair of Bi atoms 3.33 Å apart that share one Bi2 site (3 atoms of O have moved up to 2.3 Å). Form B, which is 1.31 eV higher, is at (0.40, 0.58, 0.01), with 4 O at 2.32 to 2.70 Å and 4 Se at 2.98 to 3.19 Å (2 atoms of O have moved up to 1.7 Å). Form C, which is 1.49 eV higher, is a pair of Bi atoms 2.88 Å apart that share one Bi2 site. Form D, which is 1.84 eV higher, is at (0.10, 0.56, 0.45), with 4 O at 2.17 to 2.38 Å, 3 more O at 2.66 to 3.00 Å and 5 Bi at 3.02 to 3.35 Å. Form E is 2.09 eV higher. Energies are counted from the interstitial's lowest form. The interstitial's lowest hops are one from form C to form C, in which 3 atoms move together, by 2.60, 1.75 and 1.14 Å, with its saddle at 2.36 eV in the smaller cell; one from form D to form D, of 3.62 Å in the ac plane, at 2.36 eV (3.49 in the smaller cell); one from form A to form D, in which 2 atoms move together, by 4.05 and 1.42 Å, at 3.24 eV in the smaller cell. A saddle that is given only for the smaller cell couldn't be followed into the larger. Of 80 candidate hops, 3 were followed to a saddle. As the potential relaxes them, without DFT, the hops that it followed to a saddle cross the crystal along c at 2.36 eV, which is at best an upper limit. That figure doesn't count as a value. Halfway along, and roughly relaxed by the potential in the smaller cell, 2 hops whose saddles weren't reached lie at 0.82 eV (though its saddle is probably over 1.46) and 1.83 eV. The search broke down there, so that is no result. Every barrier, place, length and energy here, but the perfect crystal's, comes from structures that the learned potential relaxed and DFT didn't. Fixed settings of the search for hops, unless a run says otherwise: BFGS relaxes the defect's forms to 0.015 eV/Å or for 150 steps, whichever comes first. A band starts with 5 to 9 images between its ends, and has springs of 1 eV/Å² and the improved tangent. FIRE moves it to 0.3 eV/Å or for 25 steps, and then, with its top image climbing and looser limits for the others, to 0.04 eV/Å or for 80 steps. A band that passes a resting place is split there. A top image that hasn't settled is then moved on its own, by BFGS. A hop is given up if its ends relax to other places, if over 0.12 eV/Å is left on its top image, or if an atom jumps over 2.2 Å between images. In a larger cell BFGS relaxes each form and saddle to 0.01 eV/Å or for 110 steps, with a saddle kept from moving along its band. Any band still running 120 minutes into the search is stopped, and so is any relaxation at 180 minutes. Within one search, any second potential only recalculates the energies, with no atom moved, and its figures aren't given here.", "In hindsight, the atoms don't move in step in the hop whose moves are 4.05 and 1.42 Å, though they're said to move together. At the top of its path, at least one of them has under a third of the fastest one's pace, for the length of its move.", "The remaining notes are on the crystal's structure and ground state.", "The ground state's band edges weren't searched for again with spin–orbit coupling, so its gap with that may be too wide."]}, "run_times": {"this_calculation": ["The learned potential PET-MAD, relaxations and nudged elastic bands for an interstitial's hops (97 atoms, at least 3 paths, minima and saddles relaxed again with 193 atoms): 2.1 h on 16 vCPUs (AMD EPYC).", "The learned potential PET-OMat, relaxations and nudged elastic bands for an interstitial's hops, unfinished (97 atoms): 2.0 h on 16 vCPUs (AMD EPYC).", "Together these used 66 vCPU-hours."]}}